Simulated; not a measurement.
{"formula": "RbFeNbSe3", "space_group": "P2_1/m", "property": "a calculation that gave no result", "of": {"calculation": "a fit to the energies of spin orders", "settings": {"transition": "Néel"}}, "method": {"name": "a fit to the energies of spin orders, for the crystal as relaxed in r²SCAN", "program": "The DFT code for the ground state"}, "notes": ["The remaining notes are on the crystal's structure and ground state.", "r²SCAN's large moments can open a gap in a chalcogenide or pnictide of Fe, Co or Ni that is really a metal, as FeSe is, though a real gap may also be over twice as wide.", "r²SCAN can choose the wrong magnetic order, or give one to a crystal that really has none.", "r²SCAN puts the magnetic metals Cr, Fe and Co too low in energy beside many of their compounds, so this crystal's energy above the hull may be too high."], "caution": "Some of these results are doubtful; see the notes after them.", "structure": {"cell": {"a": 8.971, "b": 3.721, "c": 9.904, "beta": 116.37}, "sites": [["Rb", "2e", 0.0078, 0.25, 0.2574], ["Fe", "2e", 0.52, 0.25, 0.6043], ["Nb", "2e", 0.4735, 0.25, 0.1776], ["Se", "2e", 0.3398, 0.25, 0.8695], ["Se", "2e", 0.6874, 0.25, 0.4586], ["Se", "2e", 0.7458, 0.25, 0.8551]], "relaxed_in": "r²SCAN", "starting_structure": "a calculated one from the Open Quantum Materials Database"}, "ground_state": {"method": "r²SCAN", "program": "dft", "energy_above_hull_meV_per_atom": 40, "magnetic_order": "antiferromagnetic", "kind_of_order_is_decided_in_this_method": false}, "notes_on_the_results": {"notes": ["Those differ slightly, which adds to the error of any difference between the runs, and can by itself fail a check.", "The calculation in r²SCAN gave no ordering temperature. The couplings were to be fitted to the energies of collinear orders. 15 runs were made, in cells of up to 24 atoms, of which 11 are left out, for moments that changed their sizes or directions. The k-meshes have 36 to 72 points. That leaves too few to fix the couplings, so there are no values. Spins that turn over or change size with their order don't follow a Heisenberg model.", "The remaining notes are on the crystal's structure and ground state.", "The magnetic order is undecided, since the lowest states are too close to rank with confidence.", "The gap depends on the order: in r²SCAN and on the same k-points, another state, with a net moment of 2.0 μB per formula unit, has a gap that is 0.13 eV narrower."]}, "run_times": {"this_calculation": ["r²SCAN single point, 5 runs (24 atoms, 36 k-points, spin-polarised): 10 to 66 s each on 16 vCPUs (Intel Xeon), summing to 2.8 min.", "r²SCAN single point, 2 runs (12 atoms, 72 k-points, spin-polarised): 48 to 75 s each on 4 vCPUs (Intel Xeon).", "r²SCAN single point, 3 runs (12 atoms, 72 k-points, spin-polarised): 2.0 to 3.2 min each on 4 vCPUs (Intel Xeon), summing to 8.0 min.", "r²SCAN single point, 5 runs (24 atoms, 36 k-points, spin-polarised): 61 to 97 s each on 16 vCPUs (Intel Xeon), summing to 6.7 min.", "Together these used 3.2 vCPU-hours."]}}